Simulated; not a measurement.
{"formula": "La2Ni3CuGa4", "space_group": "P-4m2", "property": "relaxed structure and formation energy", "method": {"name": "r²SCAN", "program": "dft", "known_error": "On alloys and other crystals with few anions or none in our tests, it missed measured formation enthalpies by 0.05 eV per atom and volumes by 1.5% on average. Its competing phases and elements may have used any of our builds. Put on one zero, their energies agreed within 0.13 meV per atom in nine of ten, but about one magnetic run in fifty ended in another state."}, "notes": ["A learned potential took the relaxation's first steps, and DFT finished it. No distortion of lower symmetry was looked for, except any that an order of spins or orbitals brings, so the crystal may be unstable against one.", "The hull is built from a list of measured and predicted phases of these elements, in the same method. Most of those were relaxed by a learned potential and then loosely by DFT, which in a few left the potential's cell as it was.", "In our tests the cohesive energies of 22 transition metals missed by 0.4 eV per atom on average, and a compound carries its elements' errors in proportion.", "The states at the Fermi level are averaged over about 0.1 eV.", "A label such as Ni1 counts that element's sites, in the structure's order.", "The formation energy is relative to double hcp La, ferromagnetic fcc Ni, fcc Cu and α-Ga.", "Our list of phases has no other structure of this formula, so none was compared."], "caution": "Some of these results are doubtful; see the notes after them.", "structure": {"cell": {"a": 4.26, "c": 9.684}, "sites": [["La", "2g", 0, 0.5, 0.2481], ["Ni", "1a", 0, 0, 0], ["Ni", "2g", 0, 0.5, 0.6269], ["Cu", "1b", 0.5, 0.5, 0], ["Ga", "1c", 0.5, 0.5, 0.5], ["Ga", "1d", 0, 0, 0.5], ["Ga", "2g", 0, 0.5, 0.8761]], "relaxed_in": "r²SCAN", "before_relaxation": {"source": "a calculated one from the Alexandria database", "space_group": "P-4m2", "cell": {"a": 4.293, "c": 9.739}, "sites": [["La", "2g", 0, 0.5, 0.2486], ["Ni", "1a", 0, 0, 0], ["Ni", "2g", 0, 0.5, 0.628], ["Cu", "1b", 0.5, 0.5, 0], ["Ga", "1c", 0.5, 0.5, 0.5], ["Ga", "1d", 0, 0, 0.5], ["Ga", "2g", 0, 0.5, 0.8769]]}}, "values": {"formation_energy_eV_per_atom": -0.538, "energy_above_hull_meV_per_atom": 20, "cohesive_energy_eV_per_atom": 4.24, "band_gap_eV": 0.0, "states_at_fermi_level_per_eV_per_atom": 0.73, "unenhanced_sommerfeld_coefficient_mJ_per_K2_per_mol_of_atoms": 1.72, "density_g_per_cm3": 7.52, "volume_Å3_per_atom": 17.58, "magnetic_order": "none", "dimensions_of_bonding": 3, "is_polar": false, "nearest_neighbours_Å": {"Ni–Ga": 2.41, "Cu–Ga": 2.44, "La–Ni": 3.21}, "neighbours": {"La": "6 Ni (2 at 3.21 and 4 at 3.25 Å), 2 Cu at 3.21 Å and 8 Ga at 3.24 Å", "Ni1": "4 Ga at 2.44 Å, 4 Cu at 3.01 Å and 4 La at 3.21 Å", "Ni2": "5 Ga (1 at 2.41 and 4 at 2.46 Å) and 4 La at 3.25 Å", "Cu": "4 Ga at 2.44 Å, 4 Ni at 3.01 Å and 4 La at 3.21 Å", "Ga1 and Ga2": "4 Ni at 2.46 Å, 4 Ga at 3.01 Å and 4 La at 3.24 Å", "Ga3": "3 Ni (1 at 2.41 and 2 at 2.44 Å), 2 Cu at 2.44 Å and 4 La at 3.24 Å"}, "shortest_distances_of_other_pairs_Å": {"Ni–Ni": 3.89}, "lowest_mixture_of_other_formulas": [{"formula": "LaNiGa2", "space_group": "Cmmm", "share_of_atoms": 0.533, "formation_energy_eV_per_atom": -0.672, "structure_is_from": "the Materials Project"}, {"formula": "LaNi2Ga3", "space_group": "Cmcm", "share_of_atoms": 0.225, "formation_energy_eV_per_atom": -0.612, "structure_is_by_analogy": true}, {"formula": "LaNi4Ga", "space_group": "Cmmm", "share_of_atoms": 0.125, "formation_energy_eV_per_atom": -0.408, "structure_is_by_analogy": true}, {"formula": "LaNiCu12", "space_group": "Fm-3c", "share_of_atoms": 0.117, "formation_energy_eV_per_atom": -0.094, "structure_is_by_analogy": true}], "energy_above_that_mixture_meV_per_atom": 20}, "notes_on_the_results": {"notes": ["In a separate calculation of its elastic constants at 0 K, a strain lowered the structure's energy, so it came out mechanically unstable. These values are for it undistorted.", "No lower state came from starting with parallel or opposed spins."]}, "run_times": {"relaxation_and_ground_state": ["The learned potential PET-OMat, first guess at the structure, which DFT may not use (10 atoms): 7 s on 4 vCPUs (AMD EPYC).", "r²SCAN single point, 11 runs: from 11 s (10 atoms, 192 k-points, light settings) to 63 s (20 atoms, 98 k-points, spin-polarised, light settings) on 4 vCPUs (AMD EPYC), summing to 5.2 min.", "r²SCAN single point (20 atoms, 96 k-points, spin-polarised, light settings): 35 s on 16 vCPUs (AMD EPYC).", "r²SCAN relaxation (10 atoms, 216 k-points, 5 steps): 40 s on 4 vCPUs (AMD EPYC).", "r²SCAN relaxation (10 atoms, 486 k-points, 5 steps): 17 s on 16 vCPUs (AMD EPYC).", "r²SCAN single point with band energies (10 atoms, 256 k-points, bands at 126 k-points): 14 s on 16 vCPUs (AMD EPYC).", "Together these used 42 vCPU-minutes."]}}